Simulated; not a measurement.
{"material": "amorphous Hf₃₆Zr₂₈Y₂₀Sc₁₆ oxide", "nominal_atomic_percent": {"Hf": 12.77, "O": 64.54, "Sc": 5.67, "Y": 7.09, "Zr": 9.93}, "how_its_cells_were_made": "The learned potential PET-MAD-S 1.6 cooled 6 melts of about 101 atoms (starting temperature 3900 to 4500 K) at 86 to 290 K/ps, with its pressure corrected to DFT's, to 45% of their starting temperature, and then to 300 K in a few ps. VASP, in r²SCAN+rVV10 without spin, then relaxed each glass's atoms and volume at 0 K. Springs kept the hot anions from pairing. So fast a quench leaves more disorder than a real glass has, and the composition may really crystallise or unmix.", "cell": "Number 4 of 6. One cell's values scatter about the glass's.", "atoms_in_the_cell": {"Hf": 13, "O": 67, "Sc": 6, "Y": 8, "Zr": 10}, "structure": {"method": "A learned potential's quench, last relaxed in r²SCAN+rVV10 by our DFT code.", "cubic_cell_side_angstrom": 10.897, "positions_angstrom": {"Hf": [[4.31, 9.49, 7.89], [9.8, 9.27, 9.9], [8.4, 0.35, 4.28], [2.86, 10.83, 5.31], [3.97, 2.95, 10.56], [1.23, 8.42, 7.55], [7.56, 7.34, 2.15], [10.73, 7.61, 1.68], [5.72, 4.59, 7.87], [3.87, 4.69, 5.05], [7.4, 9.59, 7.02], [2.95, 8.14, 3.08], [8.33, 6.66, 8.23]], "O": [[3.79, 10.11, 1.95], [5.89, 3.53, 9.7], [4.18, 4.78, 0.67], [1.84, 9.47, 4.27], [0.14, 1.82, 8.82], [0.41, 5.73, 0.86], [7.88, 3.63, 1.8], [0.16, 4.03, 3.61], [1.66, 3.99, 5.81], [8.04, 4.75, 7.43], [7.09, 0.41, 2.73], [5.6, 8.49, 6.72], [9.65, 0.69, 2.67], [7.18, 8.52, 3.81], [10.16, 7.5, 8.5], [10.81, 9.89, 8.15], [4.58, 8.76, 9.82], [4.15, 5.47, 8.83], [3.31, 3.78, 3.35], [8.33, 2.66, 9.62], [10.0, 2.76, 6.55], [6.97, 0.43, 10.66], [0.49, 4.75, 8.34], [6.63, 6.16, 9.19], [2.46, 9.97, 8.77], [4.14, 0.46, 6.87], [3.22, 7.34, 1.21], [4.54, 8.86, 4.17], [1.29, 0.5, 1.52], [4.38, 0.85, 4.22], [1.4, 6.64, 3.32], [2.61, 1.0, 10.4], [9.29, 6.28, 2.39], [4.62, 1.51, 9.15], [5.65, 3.55, 4.5], [9.62, 5.79, 5.17], [6.96, 5.97, 3.73], [2.67, 6.12, 6.03], [9.07, 9.81, 5.85], [10.37, 0.73, 5.0], [4.95, 2.34, 1.31], [1.32, 8.95, 1.96], [4.06, 3.76, 6.85], [9.29, 5.35, 9.65], [1.54, 0.92, 6.6], [0.34, 7.64, 5.92], [10.2, 2.97, 0.66], [6.07, 10.43, 8.39], [2.15, 3.07, 0.88], [5.71, 5.62, 6.09], [1.93, 6.89, 8.63], [2.85, 9.04, 6.51], [2.54, 3.2, 8.99], [6.39, 2.67, 7.17], [7.94, 8.73, 9.01], [4.25, 6.33, 3.77], [7.8, 2.16, 4.82], [0.52, 8.28, 10.61], [8.98, 8.24, 0.69], [10.02, 0.14, 10.76], [1.75, 1.17, 4.0], [8.34, 0.52, 7.81], [6.23, 8.68, 1.25], [10.02, 8.8, 3.3], [6.68, 10.78, 5.49], [7.9, 7.56, 6.46], [6.52, 5.99, 1.08]], "Sc": [[6.46, 9.49, 10.3], [5.64, 9.98, 2.83], [9.92, 4.39, 2.02], [9.4, 7.91, 5.05], [0.57, 2.52, 4.97], [0.27, 6.26, 9.73]], "Y": [[2.57, 9.57, 0.16], [7.81, 4.44, 5.23], [3.18, 1.54, 2.35], [5.68, 4.24, 2.39], [8.37, 1.43, 1.09], [2.35, 5.07, 1.83], [7.58, 4.53, 10.65], [4.8, 6.67, 10.65]], "Zr": [[10.23, 0.61, 7.06], [0.44, 10.52, 3.12], [5.79, 7.36, 4.92], [0.73, 5.73, 5.02], [9.8, 3.5, 8.39], [6.7, 1.52, 8.92], [2.47, 4.94, 7.78], [5.79, 1.72, 5.46], [0.66, 1.69, 10.89], [2.72, 1.26, 8.35]]}}, "density": {"method": "The volume that VASP's r²SCAN+rVV10 gave after the learned potential's quench.", "known_error": "It was 4% from the measured density (root mean square) in 45 oxide glasses and dense films.", "g_per_cm3": 6.78}, "thermal_conductivity": {"method": "Calculated by the harmonic theory of Allen and Feldman, in r²SCAN+rVV10 without spin, by our plane-wave PAW DFT code. That relaxed the cell's atoms again at its volume, to 0.003 eV/Å, and found its force constants by perturbation theory, at 500 eV and Γ. They were interpolated to 4×4×4 wavevectors, with the long-ranged forces of the Born charges. A mode's diffusivity sums its couplings to the others by the heat flux, and we gave that sum's delta function a Gaussian's standard deviation of 1.1 meV, which is four spacings of the lower half of the modes. The modes have Bose–Einstein statistics, and the structure is frozen at every temperature. Anharmonicity, the long free paths of sound waves, any electrons' heat and a film's interfaces are left out.", "known_error": "It usually reads low, and it failed its check on films. For about 55 bulk oxide glasses at room temperature, it gave a median 0.8 of the measured value, and 0.65 to 1.1 for eight in ten. About a quarter of those were measured as diffusivities, which we multiplied by our own heat capacities. For 19 oxide and nitride films the median was 0.8 too, but that range was 0.5 to 1.6, and it predicted the changes between one laboratory's films no better than assuming none. In–Zn and In–Ga–Zn oxides read 0.45 to 0.75, and no oxide of Hf or Zr could be checked. Other temperatures are nearly unchecked, and the cold values can be much lower still, as Si₃N₄'s was at 100 K.", "at_300_k_w_per_m_k": 0.944, "along_x_y_and_z_at_300_k_w_per_m_k": [0.976, 0.904, 0.952], "by_temperature_w_per_m_k": {"100 K": 0.445, "150 K": 0.636, "200 K": 0.777, "250 K": 0.875, "300 K": 0.944, "400 K": 1.03, "500 K": 1.07, "600 K": 1.1}}, "dielectric_response": {"method": "Perturbation theory in r²SCAN+rVV10 by our DFT code, on a shifted 2×2×2 mesh, with the ions' part from the harmonic modes at Γ. One soft mode can dominate that part in a cell.", "known_error": "These weren't themselves checked against measurements. In 356 oxide cells both constants were a median 2% above those of a method in VASP, whose static constant erred by about 25% against measured oxides. That one was 1.6 to 1.8 times too high for five of nine films with much La or Zr, and only 0.4 to 0.6 of the four highest measured constants, those of Nb₂O₅, SrTa₂O₆, LaLuO₃ and a bismuth borate.", "electronic_dielectric_constant": 4.43, "static_dielectric_constant": 21.2, "mean_born_charges_e": {"Hf": 4.84, "O": -2.5, "Sc": 3.77, "Y": 3.95, "Zr": 5.06}}, "notes_on_the_results": {"remarks": ["1 of the 6 melts showed Bragg peaks at first, and ended amorphous only when cooled again, faster."]}, "run_times": ["r²SCAN+rVV10 relaxation, perturbation theory with a field and Allen–Feldman sums in our DFT code (104 atoms): 715 s on 16 vCPUs (AMD EPYC)."]}